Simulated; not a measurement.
{"material": "amorphous SiO₂/largely crystalline HfO₂ with an oxide layer of 75% Dy and 25% La", "family": "dipole layers between amorphous silica and largely crystalline hafnia", "design": {"dopant": "La", "codopant": "Dy", "share": 75}, "added_cations_1e14_per_cm2": {"Dy": 5.44, "La": 1.81}, "method": "Learned potentials made this structure. NEP89 quenched the two films, and PET-MAD relaxed them, and then, with every mass set to 25 u, melted the middle of the stack at 5000 K, held it at 3200 K for 4.5 ps, cooled it to 1400 K in 9 ps and then to 100 K, and relaxed it. r²SCAN in our DFT code at 500 eV (PAW, Γ point, dipole correction) then relaxed it for up to 12 steps, towards 0.12 eV/Å. Atoms tagged 0 stayed where the potentials put them, and those tagged 2 moved as one body. The undoped stacks' and crystalline oxides' values were calculated beforehand in our DFT code, with the same PAW files. A threshold shift is the vacuum step of a blank, which is the same stack with a layer of HfO₂, less this stack's. The learned potential is poor for open 4f shells, so it melted Y in place of Dy, and only the DFT relaxation tells the two apart. There Dy is trivalent, with its 4f electrons held in the core, so their levels are left out of the gap.", "check_against_measurements": "This method missed its check: for six elements, differences between mean shifts were 0.32 V off, where 0.25 was allowed and predicting no change gives 0.44. That supports a large change's direction, and not its size. The other quantities are unchecked. Measured with Dy alone, in other stacks: about −0.25 V from a 1 nm cap, of which an unknown share reached the interface (Van Elshocht et al., Journal of Vacuum Science and Technology B 27, 209, 2009).", "limits": "There is no silicon channel, gate metal or fixed charge, and the layer was put at the interface by hand. The potentials have no explicit long-range electrostatics. PET-MAD's energies favour large dipoles more than r²SCAN's do, so it probably exaggerates differences between layers. The slab's free faces can set its gap. The melt's height is fixed by an assumed volume for each oxide, which the added thickness mostly repeats.", "note": "This is one small glass. Its step scatters from glass to glass by 0.6 to 1.2 V, depending on the layer, so only the mean of many is a prediction. A state's shares are as our DFT code divides it among the atoms, and another division would give other shares.", "caution": "Some of these results are doubtful; see the notes after them.", "zero_of_the_shifts": "The blank only adds HfO₂ to HfO₂, which should shift nothing, yet its vacuum step lies 0.26 ± 0.05 V from that of the stack with no layer, for an unknown cause. So the zero of these shifts is unsure by about that much, and those from the blank were mostly more negative than the measured ones.", "threshold_shift_of_all_cells_V": {"mean": -0.403, "standard_error": 0.076, "cells": 128, "mean_from_the_stack_with_no_layer": -0.138}, "r2SCAN": {"vacuum_step_hafnia_less_silica_eV": -1.983, "slab_gap_eV": 4.016, "highest_filled_state_shares": {"O": 0.95, "Si": 0.03, "Hf": 0.0, "La": 0.0, "Dy": 0.02}, "lowest_empty_state_shares": {"O": 0.41, "Si": 0.0, "Hf": 0.58, "La": 0.0, "Dy": 0.01}, "threshold_shift_V": 0.645, "largest_force_left_eV_per_angstrom": 0.091, "dopants": {"Dy": {"effective_coordination_number": 5.3, "oxygen_bond_angstrom": 2.274, "share_of_its_oxygens_on_Si": 0.46, "share_of_its_oxygens_on_Hf": 0.58}, "La": {"effective_coordination_number": 5.25, "oxygen_bond_angstrom": 2.409, "share_of_its_oxygens_on_Si": 0.62, "share_of_its_oxygens_on_Hf": 0.46}}, "Si_O_Si_bridges": 41, "oxygens_on_one_Si": 14, "O_O_bonds": 0}, "structure_from_the_learned_potentials": {"cell_angstrom": [10.5, 10.5, 30.0], "elements": "O Si O O O O Si O O O Si O O O Si O O Si O Si O Si O O O Si O Si Si O Si Si O O O O Si O O O O O Si O O O O O Si Si Si Si O O O O O O O O Si O O Si Si Si O O Si O Si O Hf O O O Hf Hf Hf O O O Hf Hf O O O Hf Hf O O Hf O O O O Hf O O Hf Hf Hf O O O O O O Hf O Hf O O O O O Hf O Hf Hf O Hf O Hf O O O O O O Hf O Hf O O O O O Hf Hf O O O O O La O La O Dy O O Dy Dy O O O O O Dy Dy O Dy O", "tags": "10101111011001011011101010001011110111000010000100101010010000010110110022222221112212211212111112211222112221112121212121212121221122121211121111111111111111111111", "positions_angstrom": [[5.13, 9.895, 12.448], [9.276, 6.598, 9.109], [1.287, 10.464, 10.564], [2.996, 5.014, 5.392], [6.389, 1.505, 11.382], [9.582, 6.941, 12.766], [8.747, 4.261, 14.168], [2.092, 6.49, 13.817], [1.563, 6.036, 7.123], [8.553, 6.234, 10.489], [0.155, 0.876, 11.296], [9.256, 2.443, 7.676], [2.486, 1.594, 9.116], [2.308, 5.674, 16.948], [8.118, 1.306, 7.565], [9.134, 0.918, 10.75], [3.679, 6.899, 11.8], [5.619, 5.34, 8.663], [2.118, 8.89, 12.766], [2.806, 0.394, 10.122], [0.137, 4.947, 11.259], [3.418, 9.474, 7.646], [2.464, 2.558, 17.16], [8.483, 7.932, 8.59], [0.266, 9.118, 14.732], [4.455, 5.193, 6.095], [5.246, 6.572, 5.732], [1.819, 4.564, 6.459], [6.459, 9.529, 15.578], [4.248, 5.209, 7.753], [1.244, 9.889, 13.705], [1.021, 3.762, 10.548], [10.267, 4.603, 14.461], [0.614, 2.406, 11.383], [0.328, 7.123, 9.055], [6.241, 7.444, 12.099], [6.49, 9.018, 12.442], [2.523, 4.077, 10.966], [0.644, 3.569, 8.963], [4.739, 2.2, 7.809], [10.146, 8.079, 6.681], [4.772, 8.794, 7.07], [9.297, 5.697, 11.819], [6.522, 4.073, 8.144], [7.016, 1.912, 6.531], [3.622, 9.763, 9.249], [6.17, 6.789, 8.191], [7.369, 9.671, 11.201], [5.922, 2.996, 7.053], [5.887, 7.631, 6.817], [7.534, 0.694, 10.53], [8.675, 8.676, 7.165], [3.67, 1.059, 11.319], [8.685, 10.321, 7.214], [0.108, 0.237, 12.8], [0.257, 4.085, 6.356], [2.465, 3.141, 6.98], [8.361, 4.598, 12.598], [2.119, 8.528, 7.499], [7.323, 1.287, 8.98], [10.026, 3.853, 7.81], [3.101, 0.407, 6.913], [5.366, 3.873, 5.793], [5.199, 6.237, 11.713], [0.922, 7.451, 7.562], [5.038, 1.003, 12.196], [4.948, 1.865, 13.562], [9.201, 5.213, 8.21], [3.074, 7.64, 13.145], [5.435, 5.518, 10.269], [3.167, 1.871, 7.661], [7.318, 8.254, 6.327], [9.761, 2.412, 23.079], [8.406, 9.415, 24.539], [3.156, 5.911, 24.549], [8.406, 5.911, 24.54], [9.774, 5.91, 23.072], [7.104, 4.159, 24.178], [9.774, 9.413, 23.07], [7.23, 0.234, 19.452], [0.401, 4.26, 18.788], [9.791, 7.461, 19.101], [1.859, 7.661, 24.179], [7.111, 7.662, 24.17], [10.417, 1.803, 16.306], [8.348, 0.675, 22.589], [5.956, 2.414, 24.607], [0.542, 2.282, 18.059], [8.331, 7.228, 20.499], [3.098, 4.154, 22.598], [4.024, 4.274, 19.028], [1.851, 0.663, 24.186], [9.615, 5.687, 20.958], [4.61, 0.607, 18.826], [8.066, 5.08, 18.24], [1.403, 8.136, 17.693], [5.683, 9.384, 19.284], [0.704, 2.412, 24.608], [5.627, 4.159, 22.794], [7.443, 6.218, 16.78], [5.466, 4.283, 20.453], [4.522, 5.912, 23.076], [0.378, 4.159, 22.796], [5.966, 5.917, 24.599], [7.064, 5.544, 20.6], [9.63, 2.519, 20.998], [3.11, 7.664, 22.594], [5.626, 0.666, 22.794], [4.509, 2.413, 23.085], [1.887, 2.068, 19.823], [3.336, 0.849, 20.367], [5.359, 5.568, 16.568], [5.967, 9.41, 24.6], [6.623, 8.087, 16.343], [5.636, 7.663, 22.782], [9.538, 9.375, 20.865], [7.104, 0.664, 24.177], [9.584, 6.563, 16.579], [4.521, 9.413, 23.078], [0.529, 9.044, 19.236], [3.147, 2.414, 24.567], [3.247, 7.62, 20.421], [8.348, 4.153, 22.59], [8.635, 4.107, 19.94], [0.714, 5.915, 24.603], [4.624, 9.409, 20.962], [3.155, 9.415, 24.55], [4.356, 2.52, 21.02], [0.378, 0.666, 22.795], [3.096, 0.675, 22.599], [3.702, 4.172, 16.993], [4.273, 5.934, 21.018], [1.853, 4.159, 24.185], [8.398, 2.414, 24.558], [4.191, 7.914, 14.239], [0.388, 7.662, 22.786], [4.926, 10.005, 15.866], [8.361, 7.664, 22.585], [8.939, 0.792, 20.257], [0.565, 6.236, 17.953], [7.024, 7.943, 19.237], [0.714, 9.409, 24.601], [5.353, 2.755, 16.548], [1.786, 6.435, 19.841], [7.675, 5.223, 15.053], [3.851, 7.604, 16.432], [10.435, 0.371, 18.846], [9.233, 0.789, 14.878], [6.844, 3.035, 19.834], [6.787, 1.815, 17.917], [7.396, 0.19, 16.277], [2.154, 9.459, 20.302], [5.85, 3.816, 14.546], [2.834, 4.592, 12.997], [3.593, 3.774, 14.911], [5.075, 5.052, 12.835], [2.142, 0.481, 14.432], [8.911, 2.337, 18.611], [4.262, 8.021, 18.736], [0.043, 6.875, 14.595], [2.16, 4.247, 20.411], [8.036, 2.817, 14.452], [3.698, 1.386, 15.491], [7.068, 9.338, 13.994]]}, "structure_after_r2SCAN": {"cell_angstrom": [10.5, 10.5, 30.0], "elements": "O Si O O O O Si O O O Si O O O Si O O Si O Si O Si O O O Si O Si Si O Si Si O O O O Si O O O O O Si O O O O O Si Si Si Si O O O O O O O O Si O O Si Si Si O O Si O Si O Hf O O O Hf Hf Hf O O O Hf Hf O O O Hf Hf O O Hf O O O O Hf O O Hf Hf Hf O O O O O O Hf O Hf O O O O O Hf O Hf Hf O Hf O Hf O O O O O O Hf O Hf O O O O O Hf Hf O O O O O La O La O Dy O O Dy Dy O O O O O Dy Dy O Dy O", "tags": "10101111011001011011101010001011110111000010000100101010010000010110110022222221112212211212111112211222112221112121212121212121221122121211121111111111111111111111", "positions_angstrom": [[5.105, 9.646, 12.197], [9.276, 6.598, 9.109], [1.247, 10.432, 10.476], [2.996, 5.014, 5.392], [6.352, 1.33, 11.307], [9.505, 6.793, 12.808], [8.917, 3.967, 13.947], [2.212, 6.322, 13.834], [1.563, 6.036, 7.123], [8.562, 6.22, 10.482], [0.138, 0.823, 11.255], [9.256, 2.443, 7.676], [2.486, 1.594, 9.116], [2.449, 5.155, 16.709], [8.118, 1.306, 7.565], [9.11, 0.792, 10.755], [3.656, 6.738, 11.646], [5.619, 5.34, 8.663], [1.974, 8.597, 12.549], [2.777, 0.372, 10.102], [0.204, 4.96, 11.218], [3.418, 9.474, 7.646], [2.691, 2.066, 16.974], [8.483, 7.932, 8.59], [0.289, 8.942, 14.605], [4.455, 5.193, 6.095], [5.246, 6.572, 5.732], [1.819, 4.564, 6.459], [6.55, 9.123, 15.426], [4.248, 5.209, 7.753], [1.287, 9.675, 13.558], [1.028, 3.718, 10.537], [10.455, 4.367, 14.158], [0.528, 2.373, 11.355], [0.328, 7.123, 9.055], [6.244, 7.219, 12.021], [6.484, 8.802, 12.267], [2.536, 3.924, 10.996], [0.644, 3.569, 8.963], [4.739, 2.2, 7.809], [10.146, 8.079, 6.681], [4.772, 8.794, 7.07], [9.308, 5.605, 11.77], [6.522, 4.073, 8.144], [7.016, 1.912, 6.531], [3.622, 9.763, 9.249], [6.17, 6.789, 8.191], [7.373, 9.504, 11.058], [5.922, 2.996, 7.053], [5.887, 7.631, 6.817], [7.525, 0.568, 10.472], [8.675, 8.676, 7.165], [3.611, 0.968, 11.361], [8.685, 10.321, 7.214], [0.188, 0.154, 12.751], [0.257, 4.085, 6.356], [2.465, 3.141, 6.98], [8.426, 4.394, 12.427], [2.119, 8.528, 7.499], [7.323, 1.287, 8.98], [10.026, 3.853, 7.81], [3.101, 0.407, 6.913], [5.366, 3.873, 5.793], [5.148, 6.04, 11.688], [0.922, 7.451, 7.562], [5.038, 0.762, 12.11], [5.128, 1.479, 13.548], [9.201, 5.213, 8.21], [3.062, 7.472, 12.969], [5.445, 5.36, 10.254], [3.167, 1.871, 7.661], [7.318, 8.254, 6.327], [10.069, 1.945, 22.747], [8.714, 8.949, 24.208], [3.464, 5.445, 24.217], [8.714, 5.444, 24.209], [10.082, 5.444, 22.74], [7.412, 3.692, 23.846], [10.082, 8.946, 22.739], [7.47, -0.309, 19.192], [0.566, 3.772, 18.559], [10.059, 7.016, 18.849], [2.167, 7.194, 23.847], [7.419, 7.195, 23.839], [10.63, 1.544, 15.987], [8.656, 0.209, 22.257], [6.264, 1.947, 24.275], [0.745, 1.823, 17.761], [8.573, 6.758, 20.183], [3.406, 3.687, 22.266], [4.278, 3.797, 18.784], [2.159, 0.197, 23.854], [9.881, 5.24, 20.639], [4.896, 0.174, 18.524], [8.163, 4.499, 17.996], [1.598, 7.652, 17.332], [5.934, 8.873, 18.845], [1.012, 1.945, 24.277], [5.935, 3.693, 22.462], [7.58, 5.79, 16.63], [5.751, 3.823, 20.168], [4.83, 5.445, 22.745], [0.686, 3.692, 22.464], [6.274, 5.45, 24.267], [7.335, 5.09, 20.35], [9.946, 2.034, 20.681], [3.418, 7.197, 22.263], [5.934, 0.199, 22.463], [4.817, 1.946, 22.754], [2.153, 1.579, 19.565], [3.612, 0.374, 20.058], [5.488, 5.128, 16.281], [6.275, 8.944, 24.269], [6.799, 7.644, 16.052], [5.944, 7.197, 22.451], [9.847, 8.94, 20.55], [7.412, 0.198, 23.846], [9.71, 6.102, 16.436], [4.829, 8.947, 22.747], [0.792, 8.594, 18.906], [3.455, 1.948, 24.235], [3.528, 7.139, 20.091], [8.656, 3.686, 22.258], [8.901, 3.616, 19.693], [1.022, 5.449, 24.271], [4.954, 8.895, 20.592], [3.463, 8.948, 24.219], [4.624, 2.044, 20.706], [0.686, 0.199, 22.464], [3.404, 0.209, 22.268], [3.904, 3.721, 16.77], [4.579, 5.489, 20.703], [2.161, 3.692, 23.853], [8.706, 1.947, 24.226], [4.201, 7.868, 13.997], [0.696, 7.196, 22.454], [5.043, 9.531, 15.871], [8.669, 7.197, 22.253], [9.174, 0.324, 19.937], [0.77, 5.725, 17.729], [7.279, 7.39, 18.819], [1.022, 8.942, 24.27], [5.556, 2.367, 16.335], [2.062, 5.942, 19.531], [7.84, 4.839, 14.902], [3.918, 7.127, 16.097], [10.683, -0.099, 18.48], [9.227, 0.46, 14.752], [7.134, 2.494, 19.744], [6.905, 1.383, 17.762], [7.482, -0.247, 16.185], [2.44, 8.982, 19.951], [5.975, 3.499, 14.334], [2.69, 4.306, 13.076], [3.707, 3.347, 14.74], [4.981, 4.879, 12.825], [2.367, 0.094, 14.249], [9.096, 1.824, 18.342], [4.485, 7.512, 18.384], [0.125, 6.693, 14.528], [2.425, 3.728, 20.129], [8.234, 2.502, 14.172], [3.906, 0.93, 15.379], [7.057, 9.138, 13.818]]}, "notes_on_the_results": {"known_limit": "Where our DFT code holds a lanthanide's 4f shell in the core, it uses pslibrary's PAW files with an added f projector. That projector was set by agreement with VASP, so a repeat in VASP isn't wholly independent. "}, "run_times": ["melt and quench of 2 cells with the learned potential PET-MAD, 64 runs (164 atoms): 2,496 to 7,906 s each on 4 vCPUs (AMD EPYC, Intel Xeon).", "r²SCAN relaxation in our DFT code, 128 runs (164 atoms): 144 to 1,318 s each on 16 vCPUs (AMD EPYC, Intel Xeon).", "HSE06 single point in our DFT code, 4 runs (164 atoms): 440 to 667 s each on 16 vCPUs (AMD EPYC)."]}